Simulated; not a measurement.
{"formula": "Rb2Fe4O7", "space_group": "P-31m", "property": "refractive index and optical absorption", "method": {"name": "r²SCAN+U by independent particles, moved to HSE06's gap, without excitons, local fields, phonons or spin–orbit coupling", "program": "dft", "known_error": "We have no test on magnets, and in our tests on 54 other crystals with direct gaps over 1.2 eV, it missed the refractive index measured below the gap by 3% on average."}, "notes": ["In a magnet one shift for all transitions is crude, and those within an ion's own shell, which colour many such crystals, are missing.", "The onsets share the error of HSE06's gap. In our tests on 44 magnetic insulators of 3d metals, HSE06 missed the measured gap, mostly an edge of absorption, by 0.7 eV on average, and was usually too wide.", "The remaining notes are on the crystal's structure and ground state.", "In our tests on oxides, the gap in r²SCAN with a U missed measured ones by 0.5 eV on average, and was about as often too wide as too narrow.", "r²SCAN+U can choose the wrong magnetic order, or give one to a crystal that really has none."], "structure": {"cell": {"a": 5.256, "c": 6.977}, "sites": [["Rb", "2c", "1/3", "2/3", 0], ["Fe", "2d", "1/3", "2/3", 0.5], ["Fe", "2e", 0, 0, 0.2704], ["O", "1a", 0, 0, 0], ["O", "6k", 0.347, 0, 0.3404]], "relaxed_in": "r²SCAN+U (U = 2.5 eV on Fe)", "starting_structure": "a calculated one from the Materials Project"}, "values": {"refractive_index_at_long_wavelengths": 2.09, "electronic_permittivity": 4.37, "refractive_index_at_589_nm": 2.18, "refractive_index_at_589_nm_by_polarisation": {"across c": 2.2, "along c": 2.13}, "birefringence_at_long_wavelengths": 0.063, "birefringence_at_589_nm": 0.079, "abbe_number": 16, "onset_of_direct_absorption_at_1_per_μm_eV": 3.79, "onset_above_band_gap_eV": 0.5, "onset_of_direct_absorption_at_10_per_μm_eV": 3.88, "direct_absorption_at_589_nm_per_μm": 0, "efficiency_of_an_ideal_solar_cell_0.5_μm_thick_by_direct_absorption_percent": 0.3}, "ground_state": {"method": "r²SCAN+U", "program": "dft", "energy_above_hull_meV_per_atom": 21, "magnetic_order": "antiferromagnetic"}, "notes_on_the_results": {"notes": ["Every transition is moved up by 0.99 eV, which makes the least direct gap 3.39 eV, as in HSE06. The band gap in HSE06 is 3.29 eV, and without phonons nothing is absorbed between the two.", "The transition across r²SCAN+U's least direct gap is forbidden or nearly so: its Kane energy 2|p|²/m is under 0.01 eV. The first transition at that point whose mean Kane energy is 1 eV or more lies 1.03 eV higher.", "Direct absorption that is under 1 per μm, but can still matter in a thick piece, begins at the least direct gap of 3.39 eV.", "Some polarisation reaches 1 per μm at 3.78 eV, and at 3.97 eV all of them do, a spread of 0.18 eV. By axis, it is first reached at 3.78 eV across c and 3.97 eV along c.", "Up to 10 eV, the mean ε₂, smoothed by 0.1 eV, has peaks of 4.7 at 4.4 eV and 6.7 at 5.5 eV."]}, "run_times": {"this_property": ["HSE06 single point with band energies (26 atoms, 32 k-points, bands at 2 k-points, spin-polarised): 85 s on 16 vCPUs (Intel Xeon).", "r²SCAN+U single point with independent-particle optics (26 atoms, 147 k-points, 238 bands, k·p interpolation between the k-points, spin-polarised): 2.3 min on 16 vCPUs (Intel Xeon).", "r²SCAN+U single point with independent-particle optics (26 atoms, 147 k-points, 1 k-point for the optics, 77 empty bands, spin-polarised): 53 s on 16 vCPUs (Intel Xeon).", "Together these used 74 vCPU-minutes."]}}